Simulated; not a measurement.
{"formula": "LiCu2MnCl6", "space_group": "C2/c", "property": "plasma frequency and Fermi velocity", "method": {"name": "r²SCAN+U (U = 1.7 eV on Mn)", "program": "The DFT code and BoltzTraP2 26.3.1", "known_error": "In our tests on 28 metals, its plasma frequencies missed the measured ones by 13% in the median and were mostly too high, most of all in the magnets Fe and FeSn, at 1.7 and 2.6 times the measured."}, "notes": ["The sums over the Fermi surface are at 300 K, without spin–orbit coupling. The plasma frequency is Drude's, unscreened. All electrons are taken to have one mean free path λ, which isn't calculated. Correlations that make electrons heavier are left out.", "These figures depend on the U, and this method can leave a real Mott insulator metallic.", "These are the figures of the magnetic order that is given, and can change much with that order.", "The remaining notes are on the crystal's structure and ground state.", "r²SCAN binds monovalent Cu in halides too weakly against divalent Cu and the metal, by 0.3 to 0.5 eV for each Cu atom in our tests against measurement. So it makes the real CuCl, CuBr and CuI unstable, and halides with less Cu too stable.", "r²SCAN+U can choose the wrong magnetic order, or give one to a crystal that really has none."], "caution": "Some of these results are doubtful; see the notes after them.", "structure": {"cell": {"a": 12.041, "b": 11.309, "c": 6.321, "beta": 102.02}, "sites": [["Li", "4e", 0, 0.2415, 0.25], ["Cu", "8f", 0.1682, 0.0844, 0.7908], ["Mn", "4e", 0, 0.5915, 0.25], ["Cl", "8f", 0.1186, 0.4195, 0.132], ["Cl", "8f", 0.1233, 0.2577, 0.6225], ["Cl", "8f", 0.1269, 0.0886, 0.1207]], "relaxed_in": "r²SCAN+U (U = 1.7 eV on Mn)", "starting_structure": "a calculated one from the Alexandria database"}, "values": {"plasma_frequency_eV": 0.67, "rms_fermi_velocity_1e5_m_per_s": 1.47, "resistivity_times_mean_free_path_1e-16_ohm_m2": 180, "lowest_plasma_frequency_eV": 0.16, "highest_plasma_frequency_eV": 1.13, "resistivity_times_mean_free_path_along_best_axis_1e-16_ohm_m2": 64.6, "resistivity_times_mean_free_path_along_worst_axis_1e-16_ohm_m2": null, "spin_polarisation_of_current_percent": 100}, "ground_state": {"method": "r²SCAN+U", "program": "dft", "energy_above_hull_meV_per_atom": 29, "magnetic_order": "ferrimagnetic", "kind_of_order_is_decided_in_this_method": false}, "notes_on_the_results": {"notes": ["The plasma frequency is 1.13 eV along c, 0.18 normal to the bc plane and 0.16 along b, with a root mean square of 0.67.", "The resistivity times λ is 64.6 × 10⁻¹⁶ Ω m² along c, 1500 normal to the bc plane and 1700 along b, with a harmonic mean of 180. A product of over 999 isn't given as a value, since it is only rough, and the k-mesh's noise can make it far too low.", "The mean plasma frequency is 0.67 eV for the majority spin and 0.00 eV for the minority spin, which add in squares. In these sums the two spins have 0.17 and 0.00 states per eV and atom. With one relaxation time, the current's spin polarisation is 100%, in favour of the majority spin.", "A plasma frequency under 0.2 eV may be mostly the k-mesh's noise.", "A check of the slopes at some points suggests that the interpolation makes the plasma frequency about 3% too low.", "Its free electrons move almost only along one direction. Such a metal often opens a gap by a Peierls distortion, which needs a larger cell or less symmetry than the relaxation allows.", "In this method it has few carriers, whose number rests on a slight overlap of the bands, so these figures are only rough.", "The remaining notes are on the crystal's structure and ground state.", "The magnetic order is undecided, since the lowest states are too close to rank with confidence.", "The crystal comes out as a metal with its U, which suits insulators: a U favours moments, and an order of charges or orbitals that would open a gap can be missed."]}, "run_times": {"this_property": ["r²SCAN+U single point with band energies, 47 runs (20 atoms, 224 k-points, spin-polarised): from 67 s (bands at 342 k-points) to 3.6 min (bands at 320 k-points) on 16 vCPUs, summing to 1.7 h.", "BoltzTraP2, band interpolation and Boltzmann transport, 5 runs (20 atoms, 13 bands): from 3 s (60 irreducible k-points) to 48 s (2,938 irreducible k-points) on 4 vCPUs (Intel Xeon), summing to 69 s.", "BoltzTraP2, band interpolation and Boltzmann transport (20 atoms, 13 bands, 8,542 irreducible k-points): 3.5 min on 32 vCPUs (AMD EPYC).", "Together these used 29 vCPU-hours."]}}